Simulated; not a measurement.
{"material": "ZrO2 with Ce on 6.25% of the cation sites, with the dopants filling adjacent cation planes in turn, normal to the polar phase's b axis, stress-free", "series": ["ZrO2 with 2 Ce on cation sites, in a cell of 32 formula units, stress-free: the dopants' arrangement changes", "ZrO2 with 2 X on cation sites, in a cell of 32 formula units, with the dopants filling adjacent cation planes in turn, normal to the polar phase's b axis, stress-free: the element X changes", "ZrO2 with n Ce on cation sites, in a cell of 32 formula units, with the dopants filling adjacent cation planes in turn, normal to the polar phase's b axis, stress-free: the number n changes"], "method": "Plane-wave PAW DFT in our DFT code, with static nuclei, in a neutral periodic cell of 32 formula units, Zr30Ce2O64. Structures were searched with the learned potential PET-MAD, which also proposed the steps, and relaxed on r²SCAN+rVV10's forces at the k-point (¼, ¼, ¼). Values in r²SCAN, PBEsol and LDA are each relaxed again in that functional, on its own lattice, and HSE06's are single points on the r²SCAN+rVV10 structures. Energies, gaps and charges are taken on four k-points that include Γ, after a search for lower electronic states, which also tries spin in the main method, and in the others if the gap is narrow. A gap is between the last filled and the first empty level there, a defect's included. The smooth cutoff is centred at 570 eV, or 510 eV in HSE06. The cell's edges are free and its angles held, but for the monoclinic phase's own. The polar phase's long axis is a, its polar and spacer layers alternate along b, and its polar axis is c. Space groups are those of the pure oxides. Each phase was tested for a plateau by relaxing its atoms further, towards 0.001 eV/Å, and then its cell if they moved, and any fall of over 0.5 meV per formula unit was kept. Coordinations are Hoppe's effective ones, with their weighted bond lengths. The search for the tetragonal phase leans against forms in which Hf and Zr lose their eighth bond, and of two searches for a sevenfold phase, one that keeps it whole is preferred to one that half collapses. Two cells' levels are lined up by the mean electrostatic potential at their O atoms. There is no vibrational, surface or interface energy.", "known_errors": ["The checks against measurements give mean differences, for r²SCAN+rVV10 unless another method is named. Our marks were set beforehand. A value's is in brackets, and changes between compositions or stresses have to be within 50% of their size, with 80% going the right way.", "The polar phase's lattice constants, against measured ones of HfO2 with Ce, Y or Zr and of ZrO2: 0.6% off on 16 values (mark 1%). This met our marks.", "The HSE06 gap, against a film of Hf0.5Zr0.5O2: 6% too high on 1 value (mark 10%). This met our marks.", "The tetragonal phase's energy over the monoclinic's at 0 K, against the heats of that change in hot HfO2 and ZrO2: 28% too high on 2 values (mark 30%); the change is 98% off. This missed our marks.", "Whether the dopants with which one lab found a high remanent polarisation (Y, La, Sr, Ba, Nd, Sm and Er) favour polar over monoclinic HfO2, at 6.25%, more than those with a low one (Al, Ga, In, Mg, Co and Ni): 42 of 42 pairs go the right way. This met our marks. The order within either group wasn't tested.", "Which way HfO2's phases move with more Y, Sr, Ba, Mg or Ce, against experiment: 5 of 6 go the right way. This met our marks. The wrong one is Mg's.", "Other dopants weren't checked, nor the effects of vacancies or strain.", "VASP's r²SCAN+rVV10 differs by 6% on 23 energies (of 36 meV per formula unit on average).", "In undoped crystals, on 33 energies (of 47 meV per formula unit on average), the differences from the RPA are 6% for r²SCAN+rVV10, 33% for r²SCAN, 13% for PBEsol, 35% for LDA and 50% for HSE06.", "A doped cell's stress-free phases are searched twice, the second time harder. So a lower form may remain.", "Another quasi-random arrangement of the dopants changed 84 energies between phases by 24% on average, and 28 meV per formula unit at most."], "energy_over_the_polar_phase_meV_per_formula_unit": {"monoclinic (P2₁/c)": {"r²SCAN+rVV10": -21.4, "r²SCAN": -37.3, "PBEsol": -40.0, "LDA": -26.1, "HSE06": -49.1, "methods_agree_on_the_sign": "yes"}, "antipolar orthorhombic (Pbca)": {"r²SCAN+rVV10": -11.1, "r²SCAN": -7.1, "PBEsol": -8.4, "LDA": -10.4, "HSE06": -4.3, "methods_agree_on_the_sign": "yes"}, "tetragonal (P4₂/nmc)": {"r²SCAN+rVV10": 17.8, "r²SCAN": 22.3, "PBEsol": 15.5, "LDA": -2.2, "HSE06": 23.4, "methods_agree_on_the_sign": "no"}}, "lowest_of_these": {"r²SCAN+rVV10": "monoclinic", "r²SCAN": "monoclinic", "PBEsol": "monoclinic", "LDA": "monoclinic", "HSE06": "monoclinic"}, "changes": {"from": "ZrO2 with Ce on 6.25% of the cation sites, stress-free", "the polar phase's own energy, in meV per formula unit": {"r²SCAN+rVV10": -0.4, "r²SCAN": -0.2, "PBEsol": -0.2, "LDA": -0.3, "HSE06": -0.1, "methods_agree_on_the_sign": "too close to tell"}, "the monoclinic (P2₁/c) phase's energy over the polar phase's, in meV per formula unit": {"r²SCAN+rVV10": -1.1, "r²SCAN": -0.5, "PBEsol": -0.6, "LDA": -1.0, "HSE06": 0.4, "methods_agree_on_the_sign": "too close to tell"}, "the antipolar orthorhombic (Pbca) phase's energy over the polar phase's, in meV per formula unit": {"r²SCAN+rVV10": -1.4, "r²SCAN": -1.3, "PBEsol": -1.2, "LDA": -1.3, "HSE06": -1.0, "methods_agree_on_the_sign": "too close to tell"}, "the tetragonal (P4₂/nmc) phase's energy over the polar phase's, in meV per formula unit": {"r²SCAN+rVV10": 1.4, "r²SCAN": 1.2, "PBEsol": 1.3, "LDA": 1.7, "HSE06": 0.9, "methods_agree_on_the_sign": "too close to tell"}, "the polar phase's gap, in eV": {"r²SCAN+rVV10": 0.02, "r²SCAN": 0.03, "PBEsol": 0.02, "LDA": 0.03, "HSE06": 0.01, "methods_agree_on_the_sign": "too close to tell"}, "the polar phase's last filled and first empty levels, in eV": {"HSE06": [0.0, 0.02]}}, "phases": {"polar orthorhombic (Pca2₁)": {"search": "PET-MAD relaxed 51 starts, of which 51 kept this phase, and r²SCAN+rVV10 refined 2.", "r²SCAN+rVV10": {"a_b_c_A": [5.289, 5.088, 5.108], "volume_per_cation_site_A3": 34.36, "by_element": {"Ce": {"coordination": 6.8, "bond_A": 2.268, "bader_charge_e": 2.42}, "Zr": {"coordination": 6.7, "bond_A": 2.149, "bader_charge_e": 2.69}, "O": {"coordination": 3.4, "bond_A": 2.153, "bader_charge_e": -1.34}}, "mean_anion_shifts_from_fluorite_A": {"tetragonal_along_a": 0.353, "polar_along_c": 0.281, "antipolar_along_c": 0.277}, "rms_shift_from_the_pure_phase_A": 0.07}, "r²SCAN": {"a_b_c_A": [5.305, 5.099, 5.123]}, "PBEsol": {"a_b_c_A": [5.274, 5.077, 5.096]}, "LDA": {"a_b_c_A": [5.23, 5.043, 5.057]}, "gap_eV": {"r²SCAN+rVV10": 2.4, "r²SCAN": 2.36, "PBEsol": 2.12, "LDA": 2.18, "HSE06": 4.0}}, "monoclinic (P2₁/c)": {"search": "PET-MAD relaxed 51 starts, of which 51 kept this phase, and r²SCAN+rVV10 refined 2.", "r²SCAN+rVV10": {"a_b_c_A": [5.301, 5.153, 5.254], "angles_deg": [90.0, 90.0, 98.9], "volume_per_cation_site_A3": 35.45, "by_element": {"Ce": {"coordination": 6.7, "bond_A": 2.258, "bader_charge_e": 2.41}, "Zr": {"coordination": 6.7, "bond_A": 2.145, "bader_charge_e": 2.68}, "O": {"coordination": 3.4, "bond_A": 2.151, "bader_charge_e": -1.33}}}, "r²SCAN": {"a_b_c_A": [5.352, 5.182, 5.245], "angles_deg": [90.0, 90.0, 99.2]}, "PBEsol": {"a_b_c_A": [5.315, 5.157, 5.229], "angles_deg": [90.0, 90.0, 99.4]}, "LDA": {"a_b_c_A": [5.253, 5.113, 5.202], "angles_deg": [90.0, 90.0, 99.3]}, "gap_eV": {"r²SCAN+rVV10": 2.48, "r²SCAN": 2.44, "PBEsol": 2.2, "LDA": 2.26, "HSE06": 4.08}, "last_filled_and_first_empty_levels'_shifts_from_the_polar_phase_eV": {"HSE06": [-0.02, 0.06]}}, "antipolar orthorhombic (Pbca)": {"search": "PET-MAD relaxed 51 starts, of which 51 kept this phase, and r²SCAN+rVV10 refined 2.", "r²SCAN+rVV10": {"a_b_c_A": [5.279, 5.061, 5.106], "volume_per_cation_site_A3": 34.11, "by_element": {"Ce": {"coordination": 6.8, "bond_A": 2.269, "bader_charge_e": 2.41}, "Zr": {"coordination": 6.8, "bond_A": 2.152, "bader_charge_e": 2.69}, "O": {"coordination": 3.4, "bond_A": 2.155, "bader_charge_e": -1.34}}}, "r²SCAN": {"a_b_c_A": [5.288, 5.074, 5.122]}, "PBEsol": {"a_b_c_A": [5.265, 5.051, 5.094]}, "LDA": {"a_b_c_A": [5.227, 5.016, 5.054]}, "gap_eV": {"r²SCAN+rVV10": 2.51, "r²SCAN": 2.47, "PBEsol": 2.24, "LDA": 2.29, "HSE06": 4.11}, "last_filled_and_first_empty_levels'_shifts_from_the_polar_phase_eV": {"HSE06": [-0.12, -0.01]}}, "tetragonal (P4₂/nmc)": {"search": "PET-MAD relaxed 51 starts, of which 51 kept this phase, and r²SCAN+rVV10 refined 2.", "r²SCAN+rVV10": {"a_b_c_A": [5.217, 5.104, 5.104], "volume_per_cation_site_A3": 33.98, "by_element": {"Ce": {"coordination": 7.7, "bond_A": 2.293, "bader_charge_e": 2.42}, "Zr": {"coordination": 6.7, "bond_A": 2.158, "bader_charge_e": 2.7}, "O": {"coordination": 3.4, "bond_A": 2.166, "bader_charge_e": -1.34}}, "rms_shift_from_the_pure_phase_A": 0.06, "share_of_Hf_and_Zr_with_eight_bonds_of_those_that_vacancies_allow": 1}, "r²SCAN": {"a_b_c_A": [5.245, 5.115, 5.115]}, "PBEsol": {"a_b_c_A": [5.192, 5.091, 5.09]}, "LDA": {"a_b_c_A": [5.125, 5.054, 5.053]}, "gap_eV": {"r²SCAN+rVV10": 2.75, "r²SCAN": 2.7, "PBEsol": 2.46, "LDA": 2.53, "HSE06": 4.27}, "last_filled_and_first_empty_levels'_shifts_from_the_polar_phase_eV": {"HSE06": [-0.16, 0.1]}}, "non-polar orthorhombic (Pbcn)": {"search": "PET-MAD relaxed 51 starts, of which 50 kept this phase, and r²SCAN+rVV10 refined 2.", "not_found": "In r²SCAN+rVV10 it relaxed to a structure nearer to the tetragonal phase. It ended 0.06 Å rms from the pure tetragonal phase, with 0 atoms over 0.7 Å from its sites, and 3% of the way to the polar phase. That end lies at +17.8 meV per formula unit from the polar phase."}}, "r²SCAN+rVV10_structure_of_the_polar_phase": {"cell_A": [[10.579, 0.0, 0.0], [0.0, 10.176, 0.0], [0.0, 0.0, 10.216]], "fractional_positions": {"Ce": "0.0107 0.0020 0.0043; 0.0107 0.0021 0.5043", "Zr": "0.9855 0.2460 0.2530; 0.9855 0.2460 0.7530; 0.0164 0.5090 0.9990; 0.0164 0.5090 0.4990; 0.9842 0.7359 0.2476; 0.9842 0.7359 0.7476; 0.2385 0.0100 0.2519; 0.2385 0.0100 0.7520; 0.2654 0.2422 0.9999; 0.2654 0.2422 0.4999; 0.2355 0.5088 0.2502; 0.2355 0.5088 0.7502; 0.2691 0.7402 0.0005; 0.2691 0.7402 0.5005; 0.5161 0.0088 0.9996; 0.5161 0.0088 0.4996; 0.4845 0.2424 0.2500; 0.4845 0.2424 0.7500; 0.5148 0.5083 0.9993; 0.5148 0.5083 0.4993; 0.4855 0.7429 0.2494; 0.4855 0.7429 0.7494; 0.7338 0.0102 0.2488; 0.7338 0.0102 0.7488; 0.7634 0.2451 0.0010; 0.7634 0.2451 0.5010; 0.7333 0.5087 0.2482; 0.7333 0.5087 0.7482; 0.7633 0.7393 0.9973; 0.7633 0.7393 0.4973", "O": "0.1367 0.1464 0.1290; 0.1220 0.1505 0.3739; 0.1367 0.1464 0.6290; 0.1220 0.1505 0.8739; 0.0664 0.4127 0.1812; 0.1844 0.4116 0.4314; 0.0664 0.4127 0.6813; 0.1844 0.4116 0.9314; 0.1354 0.6443 0.1244; 0.1166 0.6435 0.3747; 0.1354 0.6443 0.6244; 0.1166 0.6435 0.8747; 0.0726 0.9074 0.1972; 0.1923 0.9084 0.4329; 0.0726 0.9074 0.6972; 0.1923 0.9084 0.9329; 0.3856 0.1073 0.1261; 0.3679 0.1066 0.3770; 0.3856 0.1073 0.6261; 0.3679 0.1066 0.8770; 0.3169 0.3417 0.1806; 0.4327 0.3417 0.4292; 0.3169 0.3417 0.6806; 0.4327 0.3417 0.9292; 0.3854 0.6065 0.1257; 0.3670 0.6066 0.3750; 0.3854 0.6065 0.6257; 0.3670 0.6066 0.8750; 0.3206 0.8416 0.1793; 0.4371 0.8399 0.4293; 0.3206 0.8416 0.6793; 0.4371 0.8399 0.9293; 0.6336 0.1446 0.1253; 0.6137 0.1440 0.3756; 0.6336 0.1446 0.6253; 0.6137 0.1440 0.8756; 0.5665 0.4090 0.1777; 0.6819 0.4104 0.4283; 0.5665 0.4090 0.6777; 0.6819 0.4104 0.9283; 0.6342 0.6445 0.1256; 0.6156 0.6438 0.3753; 0.6342 0.6445 0.6256; 0.6156 0.6438 0.8753; 0.5696 0.9091 0.1780; 0.6851 0.9098 0.4269; 0.5696 0.9091 0.6780; 0.6851 0.9098 0.9269; 0.8796 0.1157 0.1309; 0.8594 0.1141 0.3739; 0.8796 0.1157 0.6309; 0.8594 0.1141 0.8739; 0.8175 0.3459 0.1789; 0.9344 0.3413 0.4320; 0.8175 0.3459 0.6789; 0.9344 0.3413 0.9320; 0.8827 0.6075 0.1216; 0.8654 0.6017 0.3721; 0.8827 0.6075 0.6216; 0.8654 0.6018 0.8721; 0.8241 0.8486 0.1685; 0.9292 0.8285 0.4217; 0.8241 0.8486 0.6685; 0.9292 0.8285 0.9217"}}, "run_times": ["one phase's search with PET-MAD, and its r²SCAN+rVV10 relaxations in our DFT code, 10 runs (96 atoms): 136 to 485 s each on 8 vCPUs (AMD EPYC, AMD EPYC 9755, Intel Xeon).", "tighter r²SCAN+rVV10 relaxations of the phases in our DFT code, 4 runs (96 atoms): 50 to 224 s each on 8 vCPUs (AMD EPYC, Intel Xeon).", "r²SCAN+rVV10 single points in our DFT code, with a search for lower electronic states and Bader charges (96 atoms): 1,669 s on 8 vCPUs (Intel Xeon).", "the phases, bands and saddle relaxed again in r²SCAN, in our DFT code, with steps from PET-MAD (96 atoms): 2,507 s on 8 vCPUs (Intel Xeon).", "tighter r²SCAN relaxations of the phases in our DFT code (96 atoms): 147 s on 8 vCPUs (AMD EPYC).", "r²SCAN single points in our DFT code, with a search for lower electronic states (96 atoms): 621 s on 8 vCPUs (Intel Xeon).", "the phases, bands and saddle relaxed again in PBEsol, in our DFT code, with steps from PET-MAD (96 atoms): 1,076 s on 8 vCPUs (Intel Xeon).", "tighter PBEsol relaxations of the phases in our DFT code (96 atoms): 123 s on 8 vCPUs (AMD EPYC).", "PBEsol single points in our DFT code, with a search for lower electronic states (96 atoms): 424 s on 8 vCPUs (Intel Xeon).", "the phases, bands and saddle relaxed again in LDA, in our DFT code, with steps from PET-MAD (96 atoms): 1,569 s on 8 vCPUs (Intel Xeon).", "tighter LDA relaxations of the phases in our DFT code (96 atoms): 114 s on 8 vCPUs (Intel Xeon).", "LDA single points in our DFT code, with a search for lower electronic states (96 atoms): 527 s on 8 vCPUs (Intel Xeon).", "HSE06 single points in our DFT code, with a search for lower electronic states (96 atoms): 5,047 s on 16 vCPUs (Intel Xeon)."]}